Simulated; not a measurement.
{"formula": "La6Ag2AuC", "space_group": "P2_1/c", "property": "Bader charges", "method": {"name": "r²SCAN, with Bader's analysis of the density", "program": "our DFT code", "known_error": "In our tests on over 100 crystals, our DFT code's and VASP's mean charges of an element differed by 0.01 e in the median, and by about 0.3 e at most, in perchlorates, where our DFT code's match a calculation with all the electrons."}, "notes": ["Sites are numbered by element in the order of the structure's list, and are given only where an element's atoms differ by 0.05 e or more.", "A Bader charge is not an oxidation state: in a salt it's usually smaller, and in an alloy it also counts how the atoms share the space.", "Our own script averages the atoms' charges, and gives any maximum of the density on a bond between two like atoms of a non-metal or metalloid to those atoms.", "Electrons between the atoms, as in an electride, count as an atom's unless the density has a maximum there.", "The values leave out spin–orbit coupling."], "caution": "The crystal's structure or ground state is in some doubt; see the notes after the results.", "values": {"mean_charges_e": {"La": 1.15, "Ag": -1.61, "Au": -1.62, "C": -2.08}, "charges_of_unlike_sites_e": {"La1": 1.19, "La2": 1.11, "La3": 1.15}, "mean_basin_volumes_Å3": {"La": 28.6, "Ag": 37.2, "Au": 35.9, "C": 18.8}}, "structure": {"cell": {"a": 7.135, "b": 7.911, "c": 12.276, "beta": 119.86}, "sites": [["La", "4e", 0.1472, 0.168, 0.4475], ["La", "4e", 0.3004, 0.7062, 0.4332], ["La", "4e", 0.4046, 0.0347, 0.2676], ["Ag", "4e", 0.1781, 0.1047, 0.7426], ["Au", "2a", 0, 0, 0], ["C", "2d", 0.5, 0, 0.5]], "relaxed_in": "r²SCAN", "starting_structure": "a calculated one from the Alexandria database"}, "ground_state": {"method": "r²SCAN", "program": "our DFT code", "energy_above_hull_meV_per_atom": 59, "magnetic_order": "ferromagnetic", "kind_of_order_is_decided_in_this_method": false}, "notes_on_the_results": {"notes": ["The remaining notes are on the crystal's structure and ground state.", "The magnetic order is undecided, since the lowest states are too close to rank with confidence. DFT often gives a metal weak moments that the real one lacks, so this one's may not be real."]}, "run_times": {"this_property": ["Our DFT code, r²SCAN single point with Bader charges (20 atoms, 168 k-points, spin-polarised): 5.4 min on 16 vCPUs (Intel Xeon)."]}}